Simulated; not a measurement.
{"formula": "MnGaGe", "space_group": "P4/nmm", "property": "surface energy and work function", "of": {"face": "(0 0 1)", "termination": "Ga, with Ge at 0.13 Å beneath it as cut"}, "method": {"name": "r²SCAN on a slab", "program": "dft", "known_error": "In our r²SCAN tests on four faces of Fe and Ni, work functions were 0.25 to 1.0 eV too low, and Fe's mean surface energy matched measurement; other magnets' are untested."}, "notes": ["The slab was started in the crystal's magnetic order, and no other was tried at the face.", "The surface stress is rough: in our test on one face of a metal, it went from 0.8 to 1.9 N/m with the mesh and the thickness.", "The moments are sizes, for each element's outermost atoms, however deep those lie. Each is within a sphere whose radius is about 0.4 of its atom's shortest bond, so a change in that bond at the face changes the value by that alone.", "The cut breaks 12.2 Ga–Ge (2.50 Å) bonds per nm², for the two new faces together.", "The slab is bare and stoichiometric. A learned potential (PET-OMat) chose its cut and starting positions, from which r²SCAN relaxed it. A reconstruction may have been missed, and no other thickness was tried.", "The remaining notes are on the crystal's structure and ground state.", "r²SCAN can give a metal moments that are too large, or that the real one lacks, and can choose the wrong order.", "r²SCAN's large moments on Mn made several metals' volumes over 5% too large in our tests."], "values": {"surface_energy_J_per_m2": 1.09, "work_function_eV": 4.78, "tensile_surface_stress_averaged_over_directions_N_per_m": 2.2, "outer_atoms_move_out_from_slab_middle_A": {"Ga": 0.11}, "moment_within_spheres_of_topmost_atoms_μB": {"Mn": 3.6}, "their_moment_within_spheres_in_the_crystal_μB": {"Mn": 3.42}}, "structure": {"origin_choice": 2, "cell": {"a": 4.055, "c": 5.904}, "sites": [["Mn", "2a", 0.75, 0.25, 0], ["Ga", "2c", 0.25, 0.25, 0.2995], ["Ge", "2c", 0.25, 0.25, 0.7227]], "relaxed_in": "r²SCAN", "starting_structure": "a calculated one from the Materials Project", "slab": {"atoms": 12, "thickness_A": 11.8, "surface_cell": {"a": 4.05, "b": 4.05, "gamma": 90.0}}}, "ground_state": {"method": "r²SCAN", "program": "dft", "energy_above_hull_meV_per_atom": 41, "magnetic_order": "antiferromagnetic"}, "run_times": {"this_property": ["The learned potential PET-OMat, first guess at the structure, which DFT may not use (6 atoms): 10 s on 4 vCPUs (AMD EPYC).", "The learned potential PET-OMat, screening and relaxations of candidate slabs, 3 runs (at most 96 atoms): from 25 s (1 face) to 2.5 min (13 faces) on 16 vCPUs, summing to 3.6 min.", "r²SCAN relaxation in a fixed cell, 3 runs (spin-polarised, cell with vacuum): from 95 s (12 atoms, 81 k-points, 5 steps) to 6.4 min (30 atoms, 49 k-points, 4 steps) on 16 vCPUs, summing to 11 min.", "r²SCAN single point, 6 runs (spin-polarised): from 23 s (6 atoms, 2,156 k-points) to 4.2 min (18 atoms, 140 k-points, cell with vacuum) on 16 vCPUs (AMD EPYC), summing to 11 min.", "Together these used 6.9 vCPU-hours.", "These runs were for 3 cuts of its faces together."]}}